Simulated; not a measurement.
{"title": "Later ligand exchange, on hydroxylated anatase TiO₂(001), with 4.7 terminal OH per nm²: first TiF₄ binds at O–H and loses F as HF; and in this step the grafted group loses F as HF to another O–H", "sort": "later ligand exchange", "process": "Steps of this sort occur in a precursor's half-cycle of atomic layer deposition. These molecules and this surface are one of many combinations that were calculated for comparison, and need not be a working process.", "equation": "O–H* + O–TiF₃* → (O)₂TiF₂* + HF", "notation": "A star marks what is bound to the surface. The atoms before a grafted atom count the surface's hydrogens that its ligands have taken, and it may be bonded to more.", "surface": "hydroxylated anatase TiO₂(001), with 4.7 terminal OH per nm², carrying the product of O–H* + TiF₄ → O–TiF₃* + HF. Its Ti atom is bonded to one O and one OH of the face's own", "molecules": ["TiF₄, titanium tetrafluoride", "HF, hydrogen fluoride"], "series": [{"series": "on several surfaces: first TiF₄ binds at X–H and loses F as HF; and in this step the grafted group loses F as HF to another X–H", "what_changes": "the surface", "here": "hydroxylated anatase TiO₂(001), with 4.7 terminal OH per nm²"}, {"series": "on hydroxylated anatase TiO₂(001), with 4.7 terminal OH per nm²: first TiL₄ binds at O–H and loses L as HL; and in this step the grafted group loses L as HL to another O–H", "what_changes": "the ligand L", "here": "F"}, {"series": "on hydroxylated anatase TiO₂(001), with 4.7 terminal OH per nm²: TiF₄ loses one F after another, the first as it arrives from the gas", "what_changes": "the number of ligands already lost", "here": 1}], "method": {"slab": "The slab was cut from the bulk crystal, with 4 trilayers, of which the lowest 2 are held. Split water has opened every third row of its Ti–O–Ti bridges, at places that were sought with the learned potential PET-MAD and ranked in r²SCAN+rVV10. Its back has the same ending, which is held too. The cell has r²SCAN+rVV10's own lattice constants. The spacing of the opened rows is this cell's, and the slab leaves out the real clean face's reconstruction. One OH in six gives no hydrogen bond. For this record DFT relaxed all but the 63 held atoms of the slab's 129 (Ti₃₇H₁₁O₇₈F₃), in a periodic cell of 11.33 by 11.33 Å at 90° (1.28 nm²) that is 27.5 Å high.", "dft": "Plane-wave PAW DFT in our DFT code, with a cutoff of 570 eV (around which the plane waves fade out), a 2×2 mesh of k-points shifted from Γ by 0.5 and 0.5 of a step, Gaussian smearing of 0.01 eV and a dipole correction. Each gas is one molecule in a box, at the same cutoff. Structures were converged on r²SCAN+rVV10's own forces, to 0.03 eV/Å unless a doubt says otherwise, by our optimiser, in which a learned potential only chooses the next point. Each energy is then a single point with a search for lower electronic states, magnetic ones included. The values in HSE06-D3(BJ), rev-vdW-DF2, RPBE and ωB97M-V are such single points on r²SCAN+rVV10's structures, and not those methods' own minima or saddles. RPBE has no dispersion term, so can put a state that dispersion binds, as it does a large adsorbed molecule, far too high.", "search": "Paths were searched with the potential PET-MAD (PET-MAD-S 1.6, learned from r²SCAN without spin), with D3(BJ) added. From 27 choices of reacting atoms it relaxed 205 poses with the bonds half made, tried to climb from 34 of them to saddles, and drove the bonds from 20 other starts, and found 21 paths, repeats included. The choices were of these sorts: at an OH bonded to two Ti, with that group's own hydrogen; at an OH bonded to one Ti, with that group's own hydrogen; at an OH bonded to one Ti, with the proton of a neighbour, an OH bonded to one Ti; at an OH bonded to two Ti, with the proton of a neighbour, an OH bonded to one Ti; at an O atom bonded to three Ti, with the proton of a neighbour, an OH bonded to one Ti. A second learned potential made 182 further searches for saddles. The path that is given began as the second potential's proposal. 7 of the lowest paths were then tried in DFT. The record gives one that runs downhill from the gas if there is one, and otherwise the lowest, preferring those without side reactions. Each saddle has a negative curvature in DFT, and was followed down on both sides. A lower path, or another reaction altogether, may exist.", "zero_point_terms": "They are harmonic, from the vibrations of 8 atoms at and around the reacting bonds, with all the others held. Each is for r²SCAN+rVV10's own states, and needn't suit a method whose value is between others.", "warnings": "The optimiser's points go through the program's interface for dynamics, which can warn of a trajectory's energy whenever the search jumps to an unrelated structure. A real change of electronic state at a given structure shows against its single point, and is then listed as a doubt."}, "known_errors": ["This sort of step missed our check against measurements. Against 4 measured apparent activation energies, of silanes with silica's OH and of water with Al–CH₃, with zero-point terms added, r²SCAN+rVV10 was off by 0.27 eV on average (31% of their mean size), and too low in 2. On the same structures the error was 0.26 eV (30%) in HSE06-D3(BJ), 0.28 eV (33%) in rev-vdW-DF2, 0.48 eV (56%) in RPBE. Of 5 differences over 0.3 eV between those cases, r²SCAN+rVV10 had the right sign in 3, and was off by 0.45 eV (55%) on average. One reference was measured in supercritical CO₂, and one is our slope through two measured rates. No barrier of a metal precursor, or on a nitride, was checked. As a rough test of energies, one molecule's ligand exchanges in r²SCAN+rVV10 released this share of a whole cycle's measured heat, which includes the film's condensation: 72% for Al₂O₃.", "In 97 random steps of this kind, searched with one potential, a second search with twice the tries found a path more than 0.1 eV lower, or one with no barrier, in 16, where barriers averaged 0.9 eV. Three slower ones hadn't ended, and neither search can find a mechanism that wasn't among its routes.", "On our structures, mostly of non-metals, VASP's single points repeated 133 of r²SCAN+rVV10's barriers to 0.008 eV on average (1% of their mean size), and 159 reaction energies to 0.012 eV (1%). A finer k-mesh moved such values by under 0.01 eV on average (under 1%), and by 0.17 eV at most.", "Energies are electronic ones, extrapolated to no smearing, with no zero-point, thermal or entropy terms and no spin–orbit coupling. They hold for this slab and coverage, and the slab's size wasn't varied for this case."], "reacting_bonds": {"site_and_mechanism": "at an OH bonded to two Ti, with that group's own hydrogen", "bonds_to_form": ["H122–F129"], "bonds_to_break": ["O118–H122"], "bonds_free_to_break_or_stay": ["Ti126–F129"]}, "outcome": "One saddle was found on the path. The path's largest rise is from the surface before the step to the products apart.", "values": [{"quantity": "barrier", "definition": "The energy of the saddle less that of the surface before the step. The path itself starts 0.09 eV above the latter, and no barrier between those two was calculated.", "eV": {"r²SCAN+rVV10": 0.69, "HSE06-D3(BJ)": 0.64, "rev-vdW-DF2": 0.62, "RPBE": 0.53, "ωB97M-V": 0.73}, "agreement": "The slab's 4 methods with dispersion span 0.11 eV, or 16% of r²SCAN+rVV10's value.", "zero_point_term_to_add_eV": {"r²SCAN+rVV10": -0.12}}, {"quantity": "reverse barrier", "definition": "The energy of the saddle less that of the path's end.", "eV": {"r²SCAN+rVV10": 0.18, "HSE06-D3(BJ)": 0.22, "rev-vdW-DF2": 0.16, "RPBE": 0.23, "ωB97M-V": 0.29}, "agreement": "The slab's 4 methods with dispersion span 0.13 eV, or 72% of r²SCAN+rVV10's value.", "zero_point_term_to_add_eV": {"r²SCAN+rVV10": -0.07}}, {"quantity": "largest rise", "definition": "Each method's own largest rise from one state to a later one, between the reactants and the products, among the states that it calculated. In r²SCAN+rVV10 it's from the surface before the step to the products apart.", "eV": {"r²SCAN+rVV10": 0.93, "HSE06-D3(BJ)": 0.72, "rev-vdW-DF2": 0.75, "RPBE": 0.53, "ωB97M-V": 0.78}, "agreement": "The slab's 4 methods with dispersion span 0.21 eV, or 23% of r²SCAN+rVV10's value.", "zero_point_term_to_add_eV": {"r²SCAN+rVV10": -0.11}}, {"quantity": "reaction energy", "definition": "The energy of the products apart less that of the surface before the step. It's negative where the step releases energy. The surface after was relaxed from this path's end, and may not be in its lowest form.", "eV": {"r²SCAN+rVV10": 0.93, "HSE06-D3(BJ)": 0.72, "rev-vdW-DF2": 0.75, "RPBE": 0.31, "ωB97M-V": 0.78}, "agreement": "The slab's 4 methods with dispersion agree on the sign, and span 0.21 eV, or 23% of r²SCAN+rVV10's value. RPBE, without dispersion, has the same sign as r²SCAN+rVV10.", "zero_point_term_to_add_eV": {"r²SCAN+rVV10": -0.11}}, {"quantity": "reaction energy before anything leaves", "definition": "The energy of the path's end less that of the surface before the step.", "eV": {"r²SCAN+rVV10": 0.51, "HSE06-D3(BJ)": 0.42, "rev-vdW-DF2": 0.46, "RPBE": 0.31, "ωB97M-V": 0.44}, "agreement": "The slab's 4 methods with dispersion agree on the sign, and span 0.09 eV, or 18% of r²SCAN+rVV10's value. RPBE, without dispersion, has the same sign as r²SCAN+rVV10.", "zero_point_term_to_add_eV": {"r²SCAN+rVV10": -0.04}}, {"quantity": "desorption energy of what leaves", "definition": "The energy of the products apart less that of the path's end. It includes the surface's relaxation afterwards, and no barrier to it was searched for.", "eV": {"r²SCAN+rVV10": 0.42, "HSE06-D3(BJ)": 0.29, "rev-vdW-DF2": 0.29, "RPBE": 0.0, "ωB97M-V": 0.34}, "agreement": "The slab's 4 methods with dispersion agree on the sign, and span 0.13 eV, or 31% of r²SCAN+rVV10's value.", "zero_point_term_to_add_eV": {"r²SCAN+rVV10": -0.07}}], "rate_constants": {"about": "log₁₀ of rates in s⁻¹ over one saddle at one site, by harmonic transition-state theory. Each takes its method's energies, and r²SCAN+rVV10's quantum vibrations of the atoms that the zero-point terms cover, with those under 50 cm⁻¹ raised to that. The spread is that of the methods with dispersion. It isn't the whole error, since tunnelling, other paths, anharmonic motion and the other atoms' entropy are left out. None is given where a barrier is too low for the theory, or from a molecule that the method binds by under 3kT. They haven't been checked against measurements, and aren't rates of growth or etching.", "tables": [{"of": "From the surface before the step over the saddle. The products lie above this saddle, so the whole step can be far slower.", "rates": [{"celsius": 100, "log10_per_second": {"r²SCAN+rVV10": 5.0, "HSE06-D3(BJ)": 5.7, "rev-vdW-DF2": 5.9, "RPBE": 7.1, "ωB97M-V": 4.5}, "spread_in_decades": 1.4}, {"celsius": 200, "log10_per_second": {"r²SCAN+rVV10": 6.7, "HSE06-D3(BJ)": 7.2, "rev-vdW-DF2": 7.4, "RPBE": 8.4, "ωB97M-V": 6.3}, "spread_in_decades": 1.1}, {"celsius": 300, "log10_per_second": {"r²SCAN+rVV10": 7.8, "HSE06-D3(BJ)": 8.2, "rev-vdW-DF2": 8.4, "RPBE": 9.2, "ωB97M-V": 7.5}, "spread_in_decades": 0.9}, {"celsius": 400, "log10_per_second": {"r²SCAN+rVV10": 8.6, "HSE06-D3(BJ)": 9.0, "rev-vdW-DF2": 9.1, "RPBE": 9.8, "ωB97M-V": 8.3}, "spread_in_decades": 0.8}]}, {"of": "Backwards from the path's end over the saddle. The molecule can desorb instead, so this doesn't rank gases by how readily they react.", "rates": [{"celsius": 100, "log10_per_second": {"r²SCAN+rVV10": 10.7, "HSE06-D3(BJ)": 10.2, "rev-vdW-DF2": 11.0, "RPBE": null, "ωB97M-V": 9.3}, "spread_in_decades": 1.7}, {"celsius": 200, "log10_per_second": {"r²SCAN+rVV10": 11.0, "HSE06-D3(BJ)": 10.6, "rev-vdW-DF2": 11.2, "RPBE": null, "ωB97M-V": 9.8}, "spread_in_decades": 1.4}, {"celsius": 300, "log10_per_second": {"r²SCAN+rVV10": 11.1, "HSE06-D3(BJ)": 10.8, "rev-vdW-DF2": 11.3, "RPBE": null, "ωB97M-V": 10.2}, "spread_in_decades": 1.1}, {"celsius": 400, "log10_per_second": {"r²SCAN+rVV10": 11.2, "HSE06-D3(BJ)": 11.0, "rev-vdW-DF2": 11.4, "RPBE": null, "ωB97M-V": 10.4}, "spread_in_decades": 1.0}]}]}, "notes": ["A separate search over sites and conformers found no product of this equation alone that lies more than 0.05 eV below this path's."], "states": {"about": "All of these are r²SCAN+rVV10's, unless a key names another method. An atom's number is its place in the cell, and a bonded neighbour is any atom within about 1.3 times the sum of the covalent radii, which at a saddle can be a mere contact. Energies count from the surface before the step, with any arriving gas far away. An imaginary wavenumber is from DFT's curvature along a direction that the optimiser's model gave, so its size is a lower limit. Stiff vibrations are the harmonic ones above 1300 cm⁻¹, of the atoms around the reacting bonds alone. A slab's gap and edges are those of the whole thin slab at its k-points, surface states and underside included, so they aren't the material's own. Those points omit Γ, so they can overstate even the slab's gap, and serve only to compare states. Where a molecule has no bound empty level, its LUMO is a state of its box. The dipole is the whole cell's, and is positive where its positive end is on top.", "in_order": [{"state": "the surface before the step", "is": "a minimum", "energy_eV": 0.0, "lengths_Å": {"H122–F129": 3.41, "O118–H122": 0.99, "Ti126–F129": 1.82}, "stiff_vibrations_per_cm": [3306], "bonded_neighbours_Å": {"O118": "H122 0.99, Ti104 1.87, Ti126 2.17", "H122": "O118 0.99", "Ti126": "F127 1.76, F128 1.76, F129 1.82, O119 1.81, O118 2.17", "F129": "Ti126 1.82"}, "bader_charges_e": {"O118": -1.22, "H122": 0.64, "Ti126": 2.42, "F129": -0.69}, "gap_eV": {"r²SCAN+rVV10": 3.1, "HSE06-D3(BJ)": 4.25}, "band_edges_from_the_vacuum_eV": {"r²SCAN+rVV10": {"highest_filled": -8.7, "lowest_empty": -5.6}, "HSE06-D3(BJ)": {"highest_filled": -9.52, "lowest_empty": -5.27}}, "dipole_e_Å": -0.49}, {"state": "the path's start", "is": "a minimum", "energy_eV": 0.09, "lengths_Å": {"H122–F129": 2.14, "O118–H122": 0.97, "Ti126–F129": 1.8}}, {"state": "the saddle", "is": "a saddle", "energy_eV": 0.69, "lengths_Å": {"H122–F129": 1.13, "O118–H122": 1.24, "Ti126–F129": 2.07}, "angles_deg": {"O118–H122–F129": 140, "Ti126–F129–H122": 74}, "imaginary_wavenumber_per_cm": 644, "stiff_vibrations_per_cm": [1773], "bonded_neighbours_Å": {"O118": "H122 1.24, Ti104 1.85, Ti126 1.93", "H122": "F129 1.13, O118 1.24, Ti126 2.07", "Ti126": "O119 1.77, O118 1.93, F128 1.78, F127 1.78, F129 2.07, H122 2.07", "F129": "H122 1.13, Ti126 2.07"}, "bader_charges_e": {"O118": -1.19, "H122": 0.68, "Ti126": 2.4, "F129": -0.72}, "gap_eV": {"r²SCAN+rVV10": 3.09, "HSE06-D3(BJ)": 4.25}, "dipole_e_Å": -0.27}, {"state": "the path's end", "is": "a minimum", "energy_eV": 0.51, "lengths_Å": {"H122–F129": 0.93, "O118–H122": 2.09, "Ti126–F129": 2.34}, "stiff_vibrations_per_cm": [3863], "bonded_neighbours_Å": {"O118": "Ti126 1.81, Ti104 1.81", "H122": "F129 0.93", "Ti126": "O119 1.77, O118 1.81, F127 1.79, F128 1.79, F129 2.34", "F129": "H122 0.93, Ti126 2.34"}, "bader_charges_e": {"O118": -1.13, "H122": 0.75, "Ti126": 2.37, "F129": -0.73}, "gap_eV": {"r²SCAN+rVV10": 3.1, "HSE06-D3(BJ)": 4.25}, "dipole_e_Å": -0.1}, {"state": "the surface after the step", "is": "a minimum", "bonded_neighbours_Å": {"O118": "Ti126 1.78, Ti104 1.81", "Ti126": "O119 1.77, O118 1.78, F127 1.78, F128 1.78"}, "bader_charges_e": {"O118": -1.11, "Ti126": 2.35}, "gap_eV": {"r²SCAN+rVV10": 3.09, "HSE06-D3(BJ)": 4.25}, "band_edges_from_the_vacuum_eV": {"r²SCAN+rVV10": {"highest_filled": -8.09, "lowest_empty": -5.0}, "HSE06-D3(BJ)": {"highest_filled": -8.89, "lowest_empty": -4.64}}, "dipole_e_Å": -0.06}, {"state": "the leaving gas", "is": "a molecule of HF", "lengths_Å": {"H122–F129": 0.92}, "stiff_vibrations_per_cm": [4092], "bonded_neighbours_Å": {"H122": "F129 0.92", "F129": "H122 0.92"}, "bader_charges_e": {"H122": 0.72, "F129": -0.72}, "homo_lumo_gap_eV": {"r²SCAN+rVV10": 9.74, "HSE06-D3(BJ)": 10.74}}]}, "structures": {"about": "Positions in Å of the reacting groups and the atoms that hold them, with the vacuum along +z. The slab is periodic in its plane, so two bonded atoms may be printed a cell apart. The minima and saddles are r²SCAN+rVV10's.", "the path's start": "Ti104 7.55 1.42 15.49; O118 7.55 2.19 17.29; O119 7.54 4.58 16.49; H122 7.54 1.51 17.97; Ti126 7.54 3.97 18.26; F127 9.03 4.86 18.71; F128 6.06 4.86 18.71; F129 7.54 2.83 19.66", "the saddle": "Ti104 7.55 1.38 15.51; O118 7.55 2.25 17.15; O119 7.55 4.86 16.78; H122 7.54 1.77 18.29; Ti126 7.55 3.84 18.23; F127 9.06 4.42 18.98; F128 6.04 4.42 18.98; F129 7.55 2.11 19.37", "the path's end": "Ti104 7.55 1.37 15.50; O118 7.54 2.33 17.03; O119 7.55 5.05 16.95; H122 7.53 1.27 18.83; Ti126 7.54 3.75 18.15; F127 9.08 4.09 18.99; F128 6.00 4.11 18.98; F129 7.53 1.87 19.54"}, "run_times": ["search for the lowest product with the learned potential PET-MAD and D3(BJ), 2 runs (129 to 131 atoms): 704 to 705 s each on 16 vCPUs (AMD EPYC).", "first guesses at the step's saddles with the learned potential PET-MAD and D3(BJ), 2 runs (129 to 131 atoms): 457 to 995 s each on 16 vCPUs (AMD EPYC).", "relaxations with a learned potential, and not DFT, 2 runs (127 to 129 atoms): 25 to 43 s each on one shared H100.", "checks of the proposed structures with the learned potential PET-MAD and D3(BJ), 3 runs (129 to 131 atoms): 47 to 205 s each on 8 vCPUs (AMD EPYC).", "r²SCAN+rVV10 relaxation in our DFT code, with the learned potential PET-MAD choosing the steps, 11 runs (126 to 129 atoms): 108 to 371 s each on 16 vCPUs (AMD EPYC, Intel Xeon).", "r²SCAN+rVV10 single point in our DFT code, with a search for lower electronic states, 16 runs (126 to 129 atoms): 269 to 1,627 s each on 16 vCPUs (AMD EPYC, Intel Xeon, Intel Xeon 6975P-C).", "r²SCAN+rVV10 relaxation of a molecule in our DFT code, with the learned potential PET-MAD choosing the steps, 2 runs (2 to 5 atoms): 17 to 21 s each on 8 vCPUs (AMD EPYC).", "r²SCAN+rVV10 single point of a molecule in our DFT code, with a search for lower electronic states, 2 runs (2 to 5 atoms): 15 to 20 s each on 8 vCPUs (AMD EPYC).", "search for the step's paths with the learned potential PET-MAD and D3(BJ) (129 atoms): 4,432 s on 16 vCPUs (Intel Xeon).", "searches for saddles and their ends with a learned potential, and not DFT, 3 runs (129 atoms): 45 to 330 s each on one shared H100.", "turning groups about their bonds, with no energies: 3 s on 4 vCPUs (AMD EPYC).", "r²SCAN+rVV10 search for saddles and their ends in our DFT code, with the learned potential PET-MAD choosing the steps (129 atoms): 5,701 s on 16 vCPUs (Intel Xeon).", "rev-vdW-DF2 single point of a molecule in our DFT code, with a search for lower electronic states (2 atoms): 11 s on 8 vCPUs (AMD EPYC).", "RPBE single point of a molecule in our DFT code, with a search for lower electronic states (2 atoms): 7 s on 8 vCPUs (AMD EPYC 9755).", "HSE06-D3(BJ) single point of a molecule in our DFT code, with a search for lower electronic states (2 atoms): 18 s on 8 vCPUs (AMD EPYC 9755).", "ωB97M-V single point of a molecule in our DFT code, with a search for lower electronic states (2 atoms): 63 s on 8 vCPUs (AMD EPYC 9755).", "rev-vdW-DF2 single point in our DFT code, with a search for lower electronic states (129 atoms): 266 s on 16 vCPUs (Intel Xeon).", "RPBE single point in our DFT code, with a search for lower electronic states (129 atoms): 227 s on 16 vCPUs (Intel Xeon).", "a run of our DFT code that needed more memory, 3 runs (127 to 129 atoms): 615 to 1,885 s each on 16 vCPUs (AMD EPYC, AMD EPYC 9755).", "HSE06-D3(BJ) single point in our DFT code, with a search for lower electronic states (129 atoms): 37 s on one H100.", "ωB97M-V single point in our DFT code, with a search for lower electronic states (129 atoms): 112 s on one H100.", "rev-vdW-DF2 single points on 3 structures in our DFT code, with a search for lower electronic states (129 atoms): 861 s on 16 vCPUs (Intel Xeon).", "RPBE single points on 3 structures in our DFT code, with a search for lower electronic states (129 atoms): 902 s on 16 vCPUs (Intel Xeon).", "HSE06-D3(BJ) single points on 3 structures in our DFT code, with a search for lower electronic states (129 atoms): 120 s on one H100.", "ωB97M-V single points on 3 structures in our DFT code, with a search for lower electronic states (129 atoms): 334 s on one H100.", "r²SCAN+rVV10 force constants by finite differences in our DFT code, 4 runs (127 to 129 atoms): 1,245 to 1,896 s each on 16 vCPUs (AMD EPYC, Intel Xeon).", "r²SCAN+rVV10 force constants by finite differences in our DFT code (2 atoms): 40 s on 8 vCPUs (AMD EPYC 9755)."]}